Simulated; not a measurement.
{"formula": "Ba(O2)3", "space_group": "C2/c", "property": "infrared spectrum", "method": {"name": "PBEsol, from the harmonic vibrations at Γ and the Born charges", "program": "dft", "known_error": "In our tests of r²SCAN on 200 measured infrared and Raman lines of 41 crystals, half of the frequencies were within 1.6% and nine in ten within 7%, soft ones worst, but no intensity was compared with a measurement; none of those tests was on a magnet or was in PBEsol."}, "notes": ["By symmetry, the optical modes are 10Ag + 11Bg, seen in Raman spectra alone; and 9Au + 9Bu, seen in infrared spectra alone.", "Only a few kinds of bond are examined in naming a mode's motion, so it may also stretch others.", "The lines are at their harmonic, transverse frequencies, and a negative one is imaginary. Stability away from Γ wasn't calculated. Intensities are areas, averaged over directions and for a mole of the formula as it's written. A relative one has the largest as 100, and is null where symmetry forbids the line. Brackets give the direction of the field that is absorbed. Only the main shares of the kinetic energy are given.", "The remaining notes are on the crystal's structure and ground state.", "A crystal with this formula and space group has been made, but this one began from another, predicted structure, and needn't have the same arrangement of atoms.", "Where the moments lie on non-metals, the gap in r²SCAN can be far narrower than a hybrid functional's.", "r²SCAN can choose the wrong magnetic order, or give one to a crystal that really has none."], "caution": "Some of these results are doubtful; see the notes after them.", "structure": {"cell": {"a": 6.618, "b": 11.213, "c": 6.761, "beta": 93.74}, "sites": [["Ba", "4e", 0, 0.1706, 0.25], ["O", "8f", 0.1763, 0.0403, 0.6212], ["O", "8f", 0.1713, 0.263, 0.9373], ["O", "8f", 0.2099, 0.3762, 0.4281]], "relaxed_in": "r²SCAN", "starting_structure": "a calculated one from the Alexandria database"}, "values": {"infrared_active_lines": 18, "strongest_line_cm-1": 1210, "its_intensity_km_per_mol": 1650, "total_intensity_km_per_mol": 3227, "highest_polar_longitudinal_frequency_cm-1": 1253, "lines": [{"frequency_cm-1": -27, "symmetry": "Bu (⊥ b)", "relative_intensity": 2, "raman_active": false, "kinetic_energy": "O 82%, Ba 18%"}, {"frequency_cm-1": 41, "symmetry": "Au (∥ b)", "relative_intensity": 4, "raman_active": false, "kinetic_energy": "O 94%", "motion": "shifts O₂ groups"}, {"frequency_cm-1": 49, "symmetry": "Ag", "relative_intensity": null, "raman_active": true, "kinetic_energy": "O 72%, Ba 28%"}, {"frequency_cm-1": 51, "symmetry": "Bg", "relative_intensity": null, "raman_active": true, "kinetic_energy": "O 96%"}, {"frequency_cm-1": 62, "symmetry": "Au (∥ b)", "relative_intensity": 0, "raman_active": false, "kinetic_energy": "O 99%", "motion": "shifts O₂ groups"}, {"frequency_cm-1": 63, "symmetry": "Ag", "relative_intensity": null, "raman_active": true, "kinetic_energy": "Ba 57%, O 43%"}, {"frequency_cm-1": 65, "symmetry": "Bu (⊥ b)", "relative_intensity": 0, "raman_active": false, "kinetic_energy": "O 83%, Ba 17%", "motion": "shifts O₂ groups"}, {"frequency_cm-1": 65, "symmetry": "Bg", "relative_intensity": null, "raman_active": true, "kinetic_energy": "Ba 66%, O 34%"}, {"frequency_cm-1": 73, "symmetry": "Bu (⊥ b)", "relative_intensity": 0, "raman_active": false, "kinetic_energy": "O 97%", "motion": "shifts O₂ groups"}, {"frequency_cm-1": 86, "symmetry": "Ag", "relative_intensity": null, "raman_active": true, "kinetic_energy": "O 100%", "motion": "turns O₂ groups"}, {"frequency_cm-1": 86, "symmetry": "Bg", "relative_intensity": null, "raman_active": true, "kinetic_energy": "O 81%, Ba 19%"}, {"frequency_cm-1": 92, "symmetry": "Au (∥ b)", "relative_intensity": 2, "raman_active": false, "kinetic_energy": "O 92%", "motion": "shifts O₂ groups"}, {"frequency_cm-1": 97, "symmetry": "Bu (⊥ b)", "relative_intensity": 0, "raman_active": false, "kinetic_energy": "O 97%", "motion": "shifts O₂ groups"}, {"frequency_cm-1": 104, "symmetry": "Au (∥ b)", "relative_intensity": 0, "raman_active": false, "kinetic_energy": "O 97%", "motion": "shifts O₂ groups"}, {"frequency_cm-1": 106, "symmetry": "Bu (⊥ b)", "relative_intensity": 1, "raman_active": false, "kinetic_energy": "O 94%", "motion": "shifts O₂ groups"}, {"frequency_cm-1": 112, "symmetry": "Ag", "relative_intensity": null, "raman_active": true, "kinetic_energy": "O 99%", "motion": "turns O₂ groups"}, {"frequency_cm-1": 113, "symmetry": "Bg", "relative_intensity": null, "raman_active": true, "kinetic_energy": "O 88%", "motion": "turns O₂ groups"}, {"frequency_cm-1": 121, "symmetry": "Bg", "relative_intensity": null, "raman_active": true, "kinetic_energy": "Ba 72%, O 28%"}, {"frequency_cm-1": 123, "symmetry": "Au (∥ b)", "relative_intensity": 1, "raman_active": false, "kinetic_energy": "O 98%", "motion": "shifts O₂ groups"}, {"frequency_cm-1": 138, "symmetry": "Bu (⊥ b)", "relative_intensity": 0, "raman_active": false, "kinetic_energy": "O 94%", "motion": "shifts O₂ groups"}, {"frequency_cm-1": 140, "symmetry": "Au (∥ b)", "relative_intensity": 5, "raman_active": false, "kinetic_energy": "O 80%, Ba 20%", "motion": "shifts O₂ groups"}, {"frequency_cm-1": 147, "symmetry": "Ag", "relative_intensity": null, "raman_active": true, "kinetic_energy": "O 99%", "motion": "shifts O₂ groups"}, {"frequency_cm-1": 154, "symmetry": "Bg", "relative_intensity": null, "raman_active": true, "kinetic_energy": "O 92%", "motion": "shifts O₂ groups"}, {"frequency_cm-1": 168, "symmetry": "Bg", "relative_intensity": null, "raman_active": true, "kinetic_energy": "O 90%", "motion": "shifts O₂ groups"}, {"frequency_cm-1": 170, "symmetry": "Ag", "relative_intensity": null, "raman_active": true, "kinetic_energy": "O 91%", "motion": "shifts O₂ groups"}, {"frequency_cm-1": 182, "symmetry": "Bg", "relative_intensity": null, "raman_active": true, "kinetic_energy": "O 93%", "motion": "turns O₂ groups"}, {"frequency_cm-1": 190, "symmetry": "Ag", "relative_intensity": null, "raman_active": true, "kinetic_energy": "O 97%", "motion": "turns O₂ groups"}, {"frequency_cm-1": 197, "symmetry": "Au (∥ b)", "relative_intensity": 0, "raman_active": false, "kinetic_energy": "O 100%", "motion": "turns O₂ groups"}, {"frequency_cm-1": 199, "symmetry": "Bu (⊥ b)", "relative_intensity": 0, "raman_active": false, "kinetic_energy": "O 87%", "motion": "turns O₂ groups"}, {"frequency_cm-1": 253, "symmetry": "Bu (⊥ b)", "relative_intensity": 15, "raman_active": false, "kinetic_energy": "O 84%, Ba 16%", "motion": "shifts O₂ groups"}, {"frequency_cm-1": 289, "symmetry": "Au (∥ b)", "relative_intensity": 1, "raman_active": false, "kinetic_energy": "O 98%", "motion": "shifts O₂ groups"}, {"frequency_cm-1": 328, "symmetry": "Bg", "relative_intensity": null, "raman_active": true, "kinetic_energy": "O 98%", "motion": "turns O₂ groups"}, {"frequency_cm-1": 346, "symmetry": "Ag", "relative_intensity": null, "raman_active": true, "kinetic_energy": "O 100%", "motion": "turns O₂ groups"}, {"frequency_cm-1": 1156, "symmetry": "Bg", "relative_intensity": null, "raman_active": true, "kinetic_energy": "O 100%", "motion": "stretches O–O"}, {"frequency_cm-1": 1156, "symmetry": "Ag", "relative_intensity": null, "raman_active": true, "kinetic_energy": "O 100%", "motion": "stretches O–O"}, {"frequency_cm-1": 1210, "symmetry": "Bu (⊥ b)", "relative_intensity": 100, "raman_active": false, "kinetic_energy": "O 100%", "motion": "stretches O–O"}, {"frequency_cm-1": 1214, "symmetry": "Au (∥ b)", "relative_intensity": 63, "raman_active": false, "kinetic_energy": "O 100%", "motion": "stretches O–O"}, {"frequency_cm-1": 1325, "symmetry": "Bg", "relative_intensity": null, "raman_active": true, "kinetic_energy": "O 100%", "motion": "stretches O–O"}, {"frequency_cm-1": 1365, "symmetry": "Ag", "relative_intensity": null, "raman_active": true, "kinetic_energy": "O 100%", "motion": "stretches O–O"}]}, "ground_state": {"method": "r²SCAN", "program": "dft", "energy_above_hull_meV_per_atom": 99, "magnetic_order": "antiferromagnetic", "kind_of_order_is_decided_in_this_method": false}, "notes_on_the_results": {"notes": ["For one entry of the Born tensor of the site O3, PBEsol, on its own structure, gives −2.07 e and HSE06 gives −5.07 e. So large a difference is rare in our runs, and either calculation's Born charges may be far off, as may any figure that rests on them.", "In r²SCAN the gap is under 0.3 eV, so the crystal was relaxed again in PBEsol. These results are for that crystal, and the structure that is given is the one from which it began. The new cell is 0.7% smaller, and its gap on the k-mesh is 0.31 eV.", "The Born charges, as means over directions and each element's atoms, are 2.62 for Ba and −0.44 for O. A line's dipole needn't follow from the mean Born charges, since their principal values run from 1.48 to 3.37 for Ba and from −3.46 to 2.72 for O.", "The lowest vibration at Γ, at 27i cm⁻¹, is too near zero to tell whether the crystal would distort.", "The remaining notes are on the crystal's structure and ground state.", "Started from a learned potential's guess instead, DFT relaxes the crystal into another form, with space group C2/c and 16.90 Å³ per atom, which is 3 meV per atom lower.", "Another structure of this formula, one from the Materials Project in space group Pbca, lies 27 meV per atom below the crystal."]}, "run_times": {"this_property": ["PBEsol single point (14 atoms, 36 k-points, spin-polarised): 14 s on 4 vCPUs (AMD EPYC).", "PBEsol single point (14 atoms, 180 k-points, spin-polarised): 15 s on 16 vCPUs (AMD EPYC).", "PBEsol relaxation (14 atoms, 84 k-points, spin-polarised, 11 steps): 26 s on 16 vCPUs (AMD EPYC).", "PBEsol single point with band energies, 2 runs (14 atoms, 180 k-points, spin-polarised): 19 s (bands at 274 k-points) and 20 s (bands at 58 k-points) on 16 vCPUs (AMD EPYC).", "PBEsol DFPT Γ-point phonons, permittivity and Born charges with their ground state (14 atoms, 180 k-points, further k-points of its own for the field's response, spin-polarised): 3.5 min on 16 vCPUs (AMD EPYC).", "PBEsol DFPT Γ-point phonons with their ground state (14 atoms, 672 k-points, spin-polarised): 7.9 min on 16 vCPUs (AMD EPYC).", "Together these used 3.4 vCPU-hours."]}}